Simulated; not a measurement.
{"formula": "NaGeTaO5", "space_group": "C2/c", "property": "Seebeck coefficient against doping and temperature", "of": {"carriers": "holes"}, "method": {"name": "Boltzmann equation at a constant relaxation time, on HSE06's bands with spin–orbit coupling, as our own script fitted them to its levels and r²SCAN's", "program": "The DFT code and BoltzTraP2 26.3.1", "known_error": "In our only tests with gaps over 1 eV in r²SCAN, on three oxides and TiCoSb, whose gaps reach 2.2 eV, it fell short of all 14 measured coefficients, typically by a third."}, "notes": ["BoltzTraP2 interpolated the bands from 237 k-points that symmetry leaves distinct, and misses further points near the edges by about 1 meV.", "Each mass is that of one parabolic band with as many holes and the same conductivity or Seebeck coefficient.", "The values without an axis are for grains of all orientations side by side. In so low a symmetry the axes are the conductivity's principal ones, which are found anew at each doping and temperature.", "While one sign of carrier conducts, the coefficient depends on how the relaxation time changes with energy, and not on its length. The second set of values has scattering in proportion to the density of states, which in doped crystals missed measurements by more, nearly always falling short, and sometimes had the wrong sign.", "Doping only moves the Fermi level in the static crystal's bands, which is crude at 10²¹ per cm³. Phonon drag and polarons are left out, and whether the crystal can be so doped or so heated isn't calculated.", "The remaining notes are on the crystal's structure and ground state.", "In a wide-gap oxide of Ti, V, Nb, Ta, Mo or W, the gap in r²SCAN is typically 0 to 15% below the measured edge of absorption, by our tests."], "caution": "Some of these results are doubtful; see the notes after them.", "structure": {"cell": {"a": 6.851, "b": 8.914, "c": 7.412, "beta": 114.89}, "sites": [["Na", "4e", 0, 0.3264, 0.25], ["Ge", "4e", 0, 0.6823, 0.25], ["Ta", "4a", 0, 0, 0], ["O", "4e", 0, 0.0665, 0.25], ["O", "8f", 0.0976, 0.2058, 0.6118], ["O", "8f", 0.1957, 0.4391, 0.911]], "relaxed_in": "r²SCAN", "starting_structure": "a measured one from the Crystallography Open Database"}, "values": {"net_doping_per_cm3": [1e+18, 1e+19, 1e+20, 1e+21], "seebeck_coefficient_microvolt_per_K": {"300 K": [756, 557, 359, 166], "600 K": [819, 621, 422, 225], "900 K": [856, 657, 459, 261]}, "seebeck_coefficient_with_scattering_by_density_of_states_microvolt_per_K": {"300 K": [723, 524, 326, 131], "600 K": [784, 586, 388, 191], "900 K": [824, 625, 427, 230]}, "seebeck_coefficient_by_axis_microvolt_per_K": {"best conducting": {"300 K": [746, 547, 349, 156], "600 K": [804, 606, 407, 209], "900 K": [838, 640, 442, 244]}, "second": {"300 K": [756, 557, 359, 197], "600 K": [856, 657, 459, 261], "900 K": [886, 688, 489, 290]}, "third": {"300 K": [788, 590, 391, 162], "600 K": [814, 616, 418, 220], "900 K": [854, 655, 457, 260]}}, "conductivity_over_relaxation_time_1e18_per_ohm_m_s": {"300 K": [0.0056, 0.056, 0.56, 5.6], "600 K": [0.0049, 0.049, 0.48, 4.7], "900 K": [0.004, 0.04, 0.4, 3.9]}, "conductivity_over_relaxation_time_by_axis_1e18_per_ohm_m_s": {"best conducting": {"300 K": [0.01, 0.1, 1.0, 9.8], "600 K": [0.008, 0.08, 0.79, 7.5], "900 K": [0.0061, 0.061, 0.61, 5.8]}, "second": {"300 K": [0.0034, 0.034, 0.34, 3.5], "600 K": [0.0037, 0.037, 0.37, 3.8], "900 K": [0.0036, 0.036, 0.36, 3.6]}, "third": {"300 K": [0.0032, 0.032, 0.32, 3.4], "600 K": [0.0029, 0.029, 0.29, 2.8], "900 K": [0.0024, 0.024, 0.23, 2.3]}}, "fermi_level_below_the_valence_band_top_eV": {"300 K": [-0.17, -0.11, -0.05, 0.03], "600 K": [-0.39, -0.27, -0.15, -0.02], "900 K": [-0.62, -0.45, -0.27, -0.08]}, "conductivity_mass_in_electron_masses": {"300 K": [5.0, 5.0, 5.0, 5.1], "600 K": [5.8, 5.8, 5.8, 6.0], "900 K": [7.0, 7.0, 7.0, 7.3]}, "seebeck_mass_in_electron_masses": {"300 K": [7.6, 7.6, 7.6, 7.1], "600 K": [6.2, 6.2, 6.2, 6.0], "900 K": [5.5, 5.5, 5.5, 5.3]}, "highest_power_factor_over_relaxation_time_1e10_W_per_m_K2_s": {"300 K": 15, "600 K": 24, "900 K": 26}, "doping_at_that_power_factor_per_cm3": {"300 K": 1e+21, "600 K": 1e+21, "900 K": 1e+21}, "seebeck_coefficient_at_that_power_factor_microvolt_per_K": {"300 K": 166, "600 K": 225, "900 K": 261}, "gap_of_these_bands_eV": 5.14}, "ground_state": {"method": "r²SCAN", "program": "dft", "energy_above_hull_meV_per_atom": 0, "magnetic_order": "none"}, "notes_on_the_results": {"notes": ["The holes are so heavy that they may hop rather than move in bands, which the calculation assumes.", "The bands are r²SCAN's, corrected by a fit to HSE06's own levels at 40 k-points. Near the edges the fit misses a point that is left out of it by about 3 meV, on average.", "The bands have a gap of 5.14 eV, against a gap of 4.03 eV in r²SCAN with spin–orbit coupling.", "Within 0.3 eV of their top, the valence bands have maxima at Γ (one valley), at a point near k = (0.5, 0, −0.43) (2 valleys, 0.09 eV lower), at a point near k = (0.35, 0.01, −0.45) (2 valleys, 0.19 eV lower), at the zone-boundary point k = (0, 0, 0.5) (one valley, 0.23 eV lower) and further off at other points. Here k is in the reciprocal axes of the conventional cell. Valleys with a barrier of under 15 meV between them count as one.", "The highest power factor is sought among the dopings of 10¹⁷ to 10²¹ per cm³ that give the coefficient the carriers' own sign, and leave the Fermi level within 0.5 eV of the gap. At 300, 600 and 900 K it is still rising at one of those limits."]}, "run_times": {"this_property": ["r²SCAN+SOC single point with band energies, 7 runs (16 atoms, 48 k-points): from 8 s (bands at 10 k-points) to 23 s (bands at 76 k-points) on 16 vCPUs (AMD EPYC), summing to 1.9 min.", "Gaussian-process model of a hybrid's correction to the bands, 3 runs: 2 s each on 4 vCPUs (AMD EPYC), summing to 6 s.", "HSE06+SOC single point with band energies, 2 runs (16 atoms, 3×3×3 k-mesh, light settings): 92 s (bands at 12 k-points) and 93 s (bands at 18 k-points) on 16 vCPUs (AMD EPYC).", "BoltzTraP2, band interpolation and Boltzmann transport (16 atoms, 16 bands, 237 irreducible k-points): 9 s on 4 vCPUs (AMD EPYC).", "BoltzTraP2, band interpolation and search for valleys (16 atoms, 16 bands, 237 irreducible k-points): 4 s on 4 vCPUs (AMD EPYC).", "Together these used 80 vCPU-minutes."]}}